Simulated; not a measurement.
{"formula": "AgIn3P2Te2", "space_group": "P-4m2", "property": "point defect", "of": {"defect": "interstitial H"}, "method": {"name": "r²SCAN+rVV10 supercell at one k-point, searched from several starting structures in PBEsol, corrected for its size, and set against HSE06's band edges", "program": "VASP 6.6.1, with our DFT code for the band edges and the permittivity, and pydefect 0.10.1 for the correction", "known_error": "Hydrogen's levels were 0.07 eV from measured ones on average in eight semiconductors; formation energies were 0.5 eV off for Schottky and Frenkel pairs, nearly all in halides, and a like calculation of neutral oxygen vacancies was 0.8 eV off."}, "notes": ["Charges from +1 to −1 were calculated, in a supercell of 48 atoms whose images lie 9.6 Å apart. There, at one mean-value k-point, away from Γ, VASP relaxed twelve defect structures with PBEsol, and then, with r²SCAN+rVV10, the best at each charge that the defect held. A relaxation stops, often at its first step in the second functional, once it is predicted to gain under 4 meV more in the first or 8 meV in the second, and that gain is counted. One that runs out of steps may have up to 50 meV left. The size correction (after Kumagai and Oba) uses a static permittivity of 11.1 to 11.6 by axis, from our DFT code's perturbation theory with r²SCAN. That functional gives this crystal a direct gap of only 0.35 eV, so the permittivity is a rough one, from a coarse k-mesh that avoids the points of high symmetry.", "H₂ is taken as no richer than at 1000 K and 1 bar, and all else is at 0 K.", "Only its likeliest places were calculated, so a lower one may have been missed. Only the nearest neighbours are listed, so longer bonds may be left out.", "The remaining notes are on the crystal's structure and ground state.", "The ground state's two gaps alone don't show whether spin–orbit coupling has inverted the bands.", "r²SCAN+rVV10 puts Cu's and Ag's filled d levels too high, so such a compound's gap is typically 0.6 to 1.1 eV too narrow, and can close.", "With spin–orbit coupling a gap in r²SCAN+rVV10 is usually too narrow, unless the bands are inverted, so it needn't be nearer the real one than the gap without."], "structure": {"cell": {"a": 4.301, "c": 12.629}, "sites": [["Ag", "1a", 0, 0, 0], ["In", "1d", 0, 0, 0.5], ["In", "2f", 0.5, 0.5, 0.2755], ["P", "2g", 0, 0.5, 0.3877], ["Te", "2g", 0, 0.5, 0.8642]], "relaxed_in": "r²SCAN+rVV10", "starting_structure": "a calculated one, made by putting other elements into a structure from the Materials Project or the Crystallography Open Database and relaxing it with the learned potential PET-OMat"}, "values": {"host_band_gap_eV": 0.72, "stable_charges": [1, -1], "transition_levels": [{"charges": "+1/-1", "above_valence_band_eV": 0.57, "below_conduction_band_eV": 0.15}], "formation_energy_with_fermi_level_at_valence_band_top_eV": {"+1": 1.17, "-1": 2.31}, "formation_energy_with_fermi_level_in_mid_gap_eV": 1.53, "growth_for_these_energies": {"favours_the_defect": "most", "chemical_potentials_from_elements_at_0_K_eV": {"H": -0.71}, "in_equilibrium_with": ["H₂ gas at 1000 K and 1 bar"]}}, "ground_state": {"method": "r²SCAN+rVV10", "program": "our DFT code", "energy_above_hull_meV_per_atom": 25, "magnetic_order": "none"}, "notes_on_the_results": {"notes": ["Aligned by the mean electrostatic potential, HSE06's valence-band top lies 0.27 eV below r²SCAN+rVV10's, and its conduction-band bottom 0.14 eV above r²SCAN+rVV10's, whose gap is 0.32 eV with the supercell's settings. These values leave out spin–orbit coupling, which narrows the ground state's gap by 0.12 eV. Unless it is said below, a deep level stays put while those edges move, so its depth changes by that edge's shift.", "The level (+1/−1) takes more than one electron at once (negative U), and there the charge 0 lies 0.15 eV higher by a hydrogen-like estimate.", "At a charge of +1, it has 1 P at 1.42 Å, and one In atom has moved 1.1 Å away from it. At a charge of −1, it has 2 In at 2.04 to 2.11 Å."]}, "run_times": {"this_property": ["Our DFT code, r²SCAN single point, 2 runs (8 atoms): 6 s (36 k-points) and 9 s (144 k-points) on 4 vCPUs (AMD EPYC 9R45).", "Our DFT code, r²SCAN single point with band energies, 4 runs (8 atoms): from 10 s (100 k-points, bands at 3 k-points) to 29 s (100 k-points, bands at 78 k-points) on 4 vCPUs (Intel Xeon), summing to 65 s.", "Our DFT code, HSE06 single point with band energies (8 atoms, 147 k-points, bands at 4 k-points): 2.3 min on 16 vCPUs (AMD EPYC).", "Our DFT code, HSE06 single point (8 atoms, 147 k-points): 84 s on 16 vCPUs (Intel Xeon).", "Our DFT code, r²SCAN DFPT permittivity and Born charges with their ground state (8 atoms, 36 k-points): 3.2 min on 4 vCPUs (Intel Xeon 6975P-C).", "Our DFT code, r²SCAN DFPT Γ-point phonons with their ground state (8 atoms, 36 k-points): 26 min on 4 vCPUs (Intel Xeon Platinum 8375C).", "pydefect, finite-size charge corrections, 12 runs: 2 to 3 s each on 4 vCPUs (Intel Xeon), summing to 25 s.", "Its runs, timed or not, include those on the perfect crystal, and any on an element, but not those behind its hull of competing phases."]}}